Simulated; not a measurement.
{"material": "amorphous Sc₀.₆Zr₀.₄O₁.₇ on GaN", "family": "amorphous insulators on GaN and silicon carbide", "design": {"channel": "GaN", "host": "Sc", "guest": "Zr", "share": 0.4, "nitrogen": 0}, "what": "one cell of amorphous Sc₀.₆Zr₀.₄O₁.₇", "formula": "Sc24Zr16O68", "method": "Quenched from the melt with the learned potential PET-MAD, which also gave the vibrations, and relaxed with its cell in r²SCAN (our DFT code). The gap with vibrations is from one snapshot, so its difference from the gap at rest is noisy. A gap is at Γ. It passes over one filled level for every 20 anions, and up to as many empty ones that are spread over fewer than ten atoms. The optical permittivity is from r²SCAN in VASP.", "check_against_measurements": {"summary": "Barriers for holes were compared with 18 photoemission values from three groups, mostly of simple oxides on GaN. A change of insulator within one group's values was 0.63 eV off, against 1.03 eV for predicting no change, but among the metal oxides alone it was hardly better than predicting no change. Barriers for electrons failed the same check (1.6 eV off, no better than no change), and oxynitrides, the interface's own dipole and the other properties are unchecked.", "properties": {"barrier for holes": {"bar": "missed, with an error in a change of 0.63 eV, where 0.5 was allowed and predicting no change gives 1.03", "least_change_taken_as_resolved": "0.65 eV"}}, "failed": {"barrier for electrons": "an error in a change of 1.63 eV, against a bar of 0.50 and 1.60 for predicting no change"}}, "known_limit": "Against 12 measured cases on GaN and SiC, ten of this method's conduction edges were within about 0.8 eV, as often high as low. MgO's was about 3 eV too low, and that of an oxide of Al and Ti 1.5 eV too high. So a change in the barrier for electrons between insulators was no better than predicting none.", "caveats": ["By our own rule, a cell is partly crystallised if its cations' strongest Bragg peak is over half a perfect crystal's. Glassy ones have 0.15 to 0.4 of it, and some lie between.", "The hybrid's gaps of these glasses can miss those of real films by about 2 eV either way. Silica's is 9.9 eV against a measured 8.9 (Afanas'ev and Stesmans, 2000), and MgO's barriers on GaN are 2.3 eV for holes and 0.1 for electrons, against a measured 1.2 and 2.8 (Supardan and colleagues, 2019)."], "quench_ps": 13.8, "partly_crystallised": false, "density_g_cm3": 4.244, "optical_permittivity_zz": 4.251, "gap_ev": {"r2scan": 4.247, "hse06": 5.412, "dielectric_dependent_pbe0": 6.036, "dielectric_dependent_pbe0_with_vibrations": 5.919}, "cations": {"Sc": {"anions_around": 5.833, "median_bond_angstrom": 2.105}, "Zr": {"anions_around": 6.188, "median_bond_angstrom": 2.12}}, "largest_force_left_ev_angstrom": 0.026, "structure_from_learned_potential": {"lattice_angstrom": [[11.257, 0.0, 0.0], [0.0, 11.257, 0.0], [0.0, 0.0, 11.257]], "sites_fractional": [["Sc", 0.6997, 0.6344, 0.1208], ["O", 0.8891, 0.3306, 0.8535], ["O", 0.0888, 0.7176, 0.155], ["Sc", 0.5679, 0.04, 0.3785], ["Zr", 0.2157, 0.8282, 0.0317], ["O", 0.82, 0.5336, 0.2101], ["O", 0.636, 0.7292, 0.9739], ["Zr", 0.6879, 0.8909, 0.9395], ["O", 0.0477, 0.4203, 0.6593], ["O", 0.1757, 0.6938, 0.9259], ["O", 0.069, 0.725, 0.4845], ["O", 0.0428, 0.8888, 0.0039], ["O", 0.4899, 0.3425, 0.2418], ["O", 0.172, 0.2331, 0.2333], ["Zr", 0.3369, 0.8958, 0.2875], ["Sc", 0.9015, 0.3428, 0.5417], ["Zr", 0.5315, 0.7106, 0.4109], ["O", 0.6521, 0.8703, 0.7551], ["Sc", 0.5236, 0.9287, 0.6488], ["Sc", 0.3644, 0.1662, 0.5229], ["O", 0.4738, 0.5713, 0.3188], ["Sc", 0.3814, 0.6344, 0.6518], ["Sc", 0.8619, 0.5038, 0.8208], ["Zr", 0.9782, 0.0545, 0.9533], ["O", 0.3268, 0.4421, 0.7126], ["O", 0.3007, 0.9828, 0.1256], ["O", 0.8698, 0.7155, 0.0664], ["Zr", 0.6881, 0.2855, 0.3131], ["O", 0.4731, 0.7757, 0.5822], ["O", 0.9802, 0.0646, 0.4171], ["O", 0.872, 0.5355, 0.521], ["O", 0.1622, 0.3863, 0.8764], ["Sc", 0.4998, 0.3606, 0.0607], ["Sc", 0.2285, 0.038, 0.726], ["O", 0.3327, 0.7428, 0.3888], ["Zr", 0.7126, 0.2864, 0.8849], ["O", 0.0761, 0.1951, 0.9762], ["O", 0.7336, 0.4771, 0.9332], ["O", 0.9779, 0.5591, 0.9415], ["Zr", 0.6849, 0.5255, 0.5812], ["Sc", 0.7673, 0.1141, 0.1163], ["O", 0.6526, 0.1109, 0.2488], ["Sc", 0.217, 0.3781, 0.5869], ["Sc", 0.0422, 0.2728, 0.7926], ["Zr", 0.9811, 0.5636, 0.1277], ["Zr", 0.1645, 0.6812, 0.3303], ["O", 0.2462, 0.5398, 0.2521], ["Sc", 0.0331, 0.8941, 0.4455], ["O", 0.5314, 0.3874, 0.8813], ["O", 0.2046, 0.6367, 0.7006], ["Zr", 0.2568, 0.5376, 0.8659], ["Sc", 0.3494, 0.2174, 0.2579], ["Sc", 0.4341, 0.2905, 0.7699], ["O", 0.3067, 0.3192, 0.416], ["Sc", 0.6419, 0.2159, 0.5894], ["O", 0.325, 0.4693, 0.0256], ["O", 0.6772, 0.6964, 0.2844], ["O", 0.0141, 0.567, 0.3152], ["O", 0.2233, 0.2072, 0.6322], ["O", 0.8877, 0.8936, 0.5852], ["O", 0.843, 0.2472, 0.2237], ["O", 0.7696, 0.9307, 0.094], ["O", 0.3798, 0.0259, 0.6323], ["O", 0.0504, 0.0708, 0.7878], ["O", 0.8566, 0.8579, 0.8502], ["O", 0.8092, 0.1155, 0.9356], ["O", 0.3388, 0.7577, 0.1464], ["O", 0.3644, 0.2249, 0.0744], ["O", 0.5152, 0.875, 0.3337], ["O", 0.3359, 0.1595, 0.8405], ["Zr", 0.0608, 0.5995, 0.6061], ["O", 0.4213, 0.6245, 0.8226], ["O", 0.2743, 0.9366, 0.8931], ["Zr", 0.9987, 0.1765, 0.2864], ["Zr", 0.3823, 0.0599, 0.9794], ["O", 0.1583, 0.8761, 0.3144], ["O", 0.6595, 0.4398, 0.4134], ["O", 0.0172, 0.3157, 0.406], ["O", 0.1786, 0.5189, 0.4798], ["O", 0.4705, 0.2911, 0.6001], ["O", 0.6212, 0.0327, 0.5471], ["O", 0.9079, 0.8011, 0.3263], ["O", 0.71, 0.7009, 0.5116], ["O", 0.6531, 0.2594, 0.0529], ["O", 0.9535, 0.0546, 0.1471], ["O", 0.7068, 0.613, 0.7415], ["Sc", 0.1389, 0.4132, 0.3186], ["Sc", 0.1879, 0.3182, 0.0418], ["O", 0.7397, 0.3765, 0.6621], ["O", 0.5044, 0.548, 0.5489], ["O", 0.5438, 0.9966, 0.9637], ["O", 0.3751, 0.0669, 0.359], ["Sc", 0.9733, 0.0508, 0.6196], ["O", 0.7745, 0.2378, 0.4602], ["Sc", 0.5837, 0.5727, 0.889], ["Sc", 0.4732, 0.4169, 0.4141], ["Zr", 0.8359, 0.6421, 0.3656], ["Sc", 0.3891, 0.5857, 0.1618], ["O", 0.9357, 0.2148, 0.6512], ["O", 0.9397, 0.6684, 0.7345], ["O", 0.6092, 0.1966, 0.768], ["O", 0.5448, 0.2183, 0.4201], ["Sc", 0.928, 0.8598, 0.1591], ["O", 0.1266, 0.9697, 0.5882], ["O", 0.0727, 0.4125, 0.138], ["Zr", 0.7955, 0.7852, 0.6859], ["Sc", 0.9816, 0.7344, 0.9087], ["O", 0.5484, 0.5389, 0.0771]]}, "structure_after_r2scan": {"lattice_angstrom": [[10.941, -0.147, -0.091], [-0.147, 11.367, 0.031], [-0.091, 0.031, 11.41]], "sites_fractional": [["Sc", 0.696, 0.6547, 0.1261], ["O", 0.8915, 0.321, 0.8516], ["O", 0.0929, 0.7137, 0.1566], ["Sc", 0.5698, 0.0437, 0.3829], ["Zr", 0.2245, 0.8269, 0.0299], ["O", 0.8099, 0.5418, 0.2096], ["O", 0.6374, 0.7323, 0.9678], ["Zr", 0.6898, 0.8962, 0.9357], ["O", 0.0461, 0.4201, 0.6598], ["O", 0.1811, 0.6927, 0.9277], ["O", 0.0641, 0.7228, 0.4839], ["O", 0.0486, 0.8877, 0.0073], ["O", 0.495, 0.3479, 0.2405], ["O", 0.1715, 0.2353, 0.2325], ["Zr", 0.3393, 0.8962, 0.2851], ["Sc", 0.901, 0.3415, 0.5403], ["Zr", 0.5308, 0.7136, 0.4141], ["O", 0.653, 0.873, 0.7541], ["Sc", 0.5238, 0.933, 0.6477], ["Sc", 0.3586, 0.1682, 0.5203], ["O", 0.4779, 0.5746, 0.3166], ["Sc", 0.3822, 0.6332, 0.6531], ["Sc", 0.8711, 0.4937, 0.818], ["Zr", 0.9779, 0.0483, 0.9524], ["O", 0.3235, 0.4434, 0.7112], ["O", 0.3061, 0.9807, 0.1242], ["O", 0.8721, 0.715, 0.0655], ["Zr", 0.6825, 0.2876, 0.3091], ["O", 0.4732, 0.778, 0.5846], ["O", 0.9799, 0.0604, 0.4169], ["O", 0.8755, 0.5347, 0.5219], ["O", 0.1612, 0.3835, 0.8772], ["Sc", 0.5, 0.3639, 0.0585], ["Sc", 0.2296, 0.0392, 0.7302], ["O", 0.3351, 0.7425, 0.3873], ["Zr", 0.7097, 0.2817, 0.8848], ["O", 0.0785, 0.1895, 0.9739], ["O", 0.7355, 0.4656, 0.9212], ["O", 0.9801, 0.5573, 0.9449], ["Zr", 0.6856, 0.5253, 0.5813], ["Sc", 0.7606, 0.1093, 0.1168], ["O", 0.6399, 0.1148, 0.2445], ["Sc", 0.2141, 0.3792, 0.5827], ["Sc", 0.0466, 0.2646, 0.7899], ["Zr", 0.9769, 0.5631, 0.1296], ["Zr", 0.1632, 0.6799, 0.3326], ["O", 0.247, 0.5417, 0.2555], ["Sc", 0.0353, 0.893, 0.4483], ["O", 0.5238, 0.3838, 0.8818], ["O", 0.2045, 0.6369, 0.7048], ["Zr", 0.2559, 0.5365, 0.8656], ["Sc", 0.3555, 0.2172, 0.2601], ["Sc", 0.4263, 0.2915, 0.7639], ["O", 0.3021, 0.321, 0.4133], ["Sc", 0.6392, 0.2211, 0.5882], ["O", 0.3228, 0.469, 0.0289], ["O", 0.6771, 0.7065, 0.2904], ["O", 0.0108, 0.5622, 0.3156], ["O", 0.2216, 0.2107, 0.6367], ["O", 0.8859, 0.8899, 0.5857], ["O", 0.8403, 0.2428, 0.2238], ["O", 0.7679, 0.9232, 0.0965], ["O", 0.382, 0.0351, 0.6343], ["O", 0.047, 0.0689, 0.7862], ["O", 0.8626, 0.8581, 0.8512], ["O", 0.8028, 0.1033, 0.9374], ["O", 0.3489, 0.7585, 0.147], ["O", 0.3636, 0.2261, 0.078], ["O", 0.5188, 0.88, 0.3418], ["O", 0.3311, 0.161, 0.844], ["Zr", 0.0582, 0.5985, 0.605], ["O", 0.4244, 0.6201, 0.8228], ["O", 0.2797, 0.9375, 0.8934], ["Zr", 0.9977, 0.1734, 0.2879], ["Zr", 0.3847, 0.066, 0.9818], ["O", 0.1582, 0.8745, 0.3162], ["O", 0.6605, 0.438, 0.4174], ["O", 0.0208, 0.3119, 0.4089], ["O", 0.1823, 0.5238, 0.4827], ["O", 0.4684, 0.2976, 0.5955], ["O", 0.6243, 0.0394, 0.5499], ["O", 0.9112, 0.7996, 0.3237], ["O", 0.7148, 0.6982, 0.5141], ["O", 0.6507, 0.2562, 0.0503], ["O", 0.954, 0.0533, 0.1478], ["O", 0.7043, 0.611, 0.74], ["Sc", 0.1395, 0.4118, 0.3168], ["Sc", 0.1845, 0.3194, 0.0443], ["O", 0.7434, 0.3764, 0.6571], ["O", 0.501, 0.5518, 0.5436], ["O", 0.5483, 0.0028, 0.9658], ["O", 0.3692, 0.0646, 0.3597], ["Sc", 0.9703, 0.0497, 0.6157], ["O", 0.7701, 0.237, 0.4553], ["Sc", 0.5895, 0.5721, 0.8898], ["Sc", 0.4706, 0.4239, 0.411], ["Zr", 0.8368, 0.6426, 0.3677], ["Sc", 0.3899, 0.5861, 0.1607], ["O", 0.9342, 0.2119, 0.6466], ["O", 0.9426, 0.6667, 0.7372], ["O", 0.6034, 0.1982, 0.7637], ["O", 0.5338, 0.218, 0.4163], ["Sc", 0.9341, 0.8605, 0.1602], ["O", 0.1287, 0.971, 0.5898], ["O", 0.0676, 0.412, 0.1396], ["Zr", 0.7955, 0.7826, 0.69], ["Sc", 0.9833, 0.7315, 0.9116], ["O", 0.5542, 0.542, 0.0748]]}, "run_times": ["r²SCAN and HSE06 on the channel's crystal in our DFT code (4 atoms): 11 s on 16 vCPUs (Intel Xeon).", "melt, quench and vibrations of the glass with PET-MAD, 6 runs (108 atoms): 1,836 to 2,384 s each on 4 vCPUs (AMD EPYC).", "r²SCAN relaxation of the glass in our DFT code, 6 runs (108 atoms): 117 to 609 s each on 16 vCPUs (AMD EPYC, Intel Xeon).", "levels of the glass in our DFT code, once with HSE06 and twice with dielectric-dependent PBE0, 6 runs (108 atoms): 247 to 283 s each on 16 vCPUs (AMD EPYC).", "melt and quench of the insulator on the channel with PET-MAD, 10 runs (285 atoms): 759 to 3,774 s each on 16 vCPUs (AMD EPYC, Intel Xeon).", "r²SCAN relaxation of the stack in our DFT code, 10 runs (375 atoms): 328 to 643 s each on 16 vCPUs (AMD EPYC, Intel Xeon)."]}